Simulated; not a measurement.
{"formula": "Mo2Co21B6", "space_group": "Fm-3m", "property": "orbital make-up of the electronic states", "method": {"name": "r²SCAN, with Löwdin's projections of the states", "program": "our DFT code", "known_error": "In our tests on 61 crystals, our DFT code and VASP agreed within 0.05 eV on a centre and 1 point on a share nine times in ten, but another choice of orbitals often changes a share by 10 to 60% of itself, and typically moves a centre by 0.1 eV, or by 0.3 for an early metal's d and 0.7 for a metal's p."}, "notes": ["Our DFT code projects the states on free atoms' orbitals, made orthogonal by Löwdin's method, and our own script averages over energy, so counts and shares are approximate.", "A shell's centre is the mean energy of the middle 80% of its filled states, over all its element's atoms, and its marks are the means around their 10% and 90% points. Its count includes its share of the bonds, so a formally empty shell has one too.", "Energies are from the Fermi level, and states are counted down to −12 eV, or −17 for Mo 4d and B 2p. A shell may have gaps between its marks, so its centre is a mean and needn't be a level. Weight in a distant band can pull a mark far out, and the centre too.", "Densities of states are of both spins, and are converged to about 5%, except beside narrow peaks and in dips. Those at the Fermi level are averaged over about 0.1 eV, so beside a steep edge they take in its tail.", "The rest of the states lies in shells that aren't named, such as most elements' outer s, or in no orbital, as between the atoms. Most metals' empty p shells aren't projected on, so their neighbours' counts and shares take in part of that weight.", "The remaining notes are on the crystal's structure and ground state.", "r²SCAN puts the magnetic metals Cr, Fe and Co too low in energy beside many of their compounds, so one that has been made can seem unstable, most of all where that element is among its competing phases.", "r²SCAN can give a metal moments that are too large, or that the real one lacks, and can choose the wrong order."], "structure": {"cell": {"a": 10.407}, "sites": [["Mo", "8c", 0.25, 0.25, 0.25], ["Co", "4a", 0, 0, 0], ["Co", "32f", 0.3819, 0.3819, 0.3819], ["Co", "48h", 0, 0.1712, 0.1712], ["B", "24e", 0.2749, 0, 0]], "relaxed_in": "r²SCAN", "starting_structure": "a calculated one from the Materials Project"}, "values": {"filled_shells": {"Mo 4d": {"electrons_per_atom": 5.3, "centre_eV": -3.39, "lower_mark_eV": -5.4, "upper_mark_eV": -1.0}, "Co 3d": {"electrons_per_atom": 7.8, "centre_eV": -2.65, "lower_mark_eV": -5.0, "upper_mark_eV": -0.7}, "B 2p": {"electrons_per_atom": 2.9, "centre_eV": -4.78, "lower_mark_eV": -6.9, "upper_mark_eV": -2.1}}, "states_at_the_fermi_level_per_eV_per_atom": 0.76, "mean_states_per_eV_per_atom_in_ranges_from_the_fermi_level": {"−1.5 to 0 eV": 1.02, "−0.3 to 0 eV": 0.69, "0 to 0.3 eV": 0.77, "0 to 1.5 eV": 0.83}, "shares_at_the_fermi_level_percent": {"Co 3d": 84, "Mo 4d": 5, "B 2p": 4, "the rest": 8}, "states_at_the_fermi_level_per_eV_per_atom_of_its_element": {"Mo 4d": 0.51, "Co 3d": 0.87, "B 2p": 0.14}}, "ground_state": {"method": "r²SCAN", "program": "our DFT code", "energy_above_hull_meV_per_atom": 31, "magnetic_order": "ferromagnetic"}, "notes_on_the_results": {"notes": ["Within 1.5 eV of the Fermi level the density of states, per eV and atom and averaged over about 0.1 eV, is highest (1.49) at −1.25 eV. Within 1.5 eV of the Fermi level it is lowest (0.43) at +0.35 eV."]}, "run_times": {"this_property": ["Our DFT code, r²SCAN single point with density of states (29 atoms, 6×6×6 k-mesh, 11×11×11 k-mesh for the density of states, spin-polarised): 1.9 min on 16 vCPUs (AMD EPYC)."]}}